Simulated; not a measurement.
{"formula": "La2NiAuN", "space_group": "P4/mmm", "property": "Bader charges", "method": {"name": "r²SCAN, with Bader's analysis of the density", "program": "our DFT code", "known_error": "In our tests on over 100 crystals, our DFT code's and VASP's mean charges of an element differed by 0.01 e in the median, and by about 0.3 e at most, in perchlorates, where our DFT code's match a calculation with all the electrons."}, "notes": ["A Bader charge is not an oxidation state: in a salt it's usually smaller, and in an alloy it also counts how the atoms share the space.", "Our own script averages the atoms' charges, and gives any maximum of the density on a bond between two like atoms of a non-metal or metalloid to those atoms.", "Electrons between the atoms, as in an electride, count as an atom's unless the density has a maximum there.", "The values leave out spin–orbit coupling."], "caution": "The crystal's structure or ground state is in some doubt; see the notes after the results.", "values": {"mean_charges_e": {"La": 1.55, "Ni": -0.01, "Au": -1.52, "N": -1.58}, "mean_basin_volumes_Å3": {"La": 21.4, "Ni": 16.4, "Au": 30.5, "N": 12.5}}, "structure": {"cell": {"a": 5.249, "c": 3.709}, "sites": [["La", "2e", 0, 0.5, 0.5], ["Ni", "1a", 0, 0, 0], ["Au", "1c", 0.5, 0.5, 0], ["N", "1b", 0, 0, 0.5]], "relaxed_in": "r²SCAN", "starting_structure": "a calculated one from the Alexandria database"}, "ground_state": {"method": "r²SCAN", "program": "our DFT code", "energy_above_hull_meV_per_atom": 108, "magnetic_order": "ferromagnetic"}, "notes_on_the_results": {"notes": ["The remaining notes are on the crystal's structure and ground state.", "DFT often gives a metal weak moments that the real one lacks, so this one's may not be real."]}, "run_times": {"this_property": ["Our DFT code, r²SCAN single point with Bader charges (5 atoms, 896 k-points, spin-polarised): 90 s on 4 vCPUs (Intel Xeon)."]}}